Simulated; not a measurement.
{"formula": "BaCd2As2", "space_group": "P-3m1", "property": "effective masses", "method": {"name": "r²SCAN+rVV10 without spin–orbit coupling or phonons, as the bare bands' conductivity masses, averaged over each edge's carriers at 300 K", "program": "The DFT code and BoltzTraP2 26.3.1", "known_error": "In our tests against HSE06 with spin–orbit coupling, r²SCAN's mean masses were 8% off for the electrons of 12 semiconductors and 13% off for the holes of nine, which were mostly too light."}, "notes": ["A carrier's mass is the harmonic mean over directions.", "The distance to the next band is the least at one k-point, among the states within 0.1 eV of the edge.", "Spin–orbit coupling splits a degenerate valence top, and can make the holes' density-of-states mass lighter."], "caution": "Some of these results are doubtful; see the notes after them.", "values": {"electron_mass_mₑ": 0.14, "electron_masses_by_direction_mₑ": {"in the ab plane": 0.094, "along c": 4.0}, "electron_density_of_states_mass_mₑ": 0.4, "effective_density_of_conduction_states_at_300_K_per_cm3": 6.3e+18, "conduction_bottom_at": "Γ", "distance_to_the_next_conduction_band_eV": 0.08, "hole_mass_mₑ": 0.35, "hole_masses_by_direction_mₑ": {"in the ab plane": 0.29, "along c": 0.61}, "hole_density_of_states_mass_mₑ": 0.71, "effective_density_of_valence_states_at_300_K_per_cm3": 1.5e+19, "valence_top_at": "Γ", "distance_to_the_next_valence_band_eV": 0.0}, "structure": {"cell": {"a": 4.521, "c": 7.688}, "sites": [["Ba", "1a", 0, 0, 0], ["Cd", "2d", "1/3", "2/3", 0.3708], ["As", "2d", "1/3", "2/3", 0.7367]], "relaxed_in": "r²SCAN+rVV10", "starting_structure": "a calculated one from the Materials Project"}, "ground_state": {"method": "r²SCAN+rVV10", "program": "dft", "energy_above_hull_meV_per_atom": 0, "magnetic_order": "none"}, "notes_on_the_results": {"notes": ["Two bands meet at the valence top.", "With spin–orbit coupling the conduction bottom is at A, so the electrons' masses may differ from these.", "The remaining notes are on the crystal's structure and ground state.", "Learned potentials relaxed some other structures of this formula and put them higher, and DFT didn't calculate them, so one may still be lower.", "At its size, the gap in r²SCAN+rVV10 is typically 20 to 40% too narrow, by our tests, and can be under half the real one."]}, "run_times": {"this_property": ["r²SCAN+rVV10 single point with band energies, 3 runs (5 atoms, 196 k-points): from 5 s (bands at 1 k-point) to 11 s (bands at 188 k-points) on 4 vCPUs (AMD EPYC), summing to 25 s.", "r²SCAN+rVV10 single point with band energies, 4 runs (5 atoms, 196 k-points): from 6 s (bands at 255 k-points) to 8 s (bands at 320 k-points) on 16 vCPUs (AMD EPYC), summing to 27 s.", "BoltzTraP2, band interpolation and Boltzmann transport (5 atoms, 5 bands, 721 irreducible k-points): 35 s on 4 vCPUs (AMD EPYC).", "Together these used 11 vCPU-minutes."]}}